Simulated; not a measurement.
{"property": "XPS core-level shifts at a defect", "host": "tetragonal SrTiO₃", "formula": "SrTiO3", "space_group": "I4/mcm", "defect": "Cr on a site of Ti", "symbol": "Cr_Ti(+2)", "charge": 2, "series": ["Core-level shifts of the host's atoms around a guest on a site of Ti in tetragonal SrTiO₃"], "method": "Every value is calculated by DFT, and not measured, in the plane-wave PAW program VASP 6.6.1. The cell has 130 sites, on a lattice from r²SCAN in our DFT code, with one mean-value k-point, a cutoff of 410 eV and the PAW files Cr_pv, O, Sr_sv and Ti_sv. The start is the lowest state of this charge in an earlier search of many sites, shapes and spins, in r²SCAN and HSE06. Its relaxation is in the meta-GGA r²SCAN, as a closed shell. That state's bonds, charges and core levels are used to choose at most three atoms, within 5.5 Å of the defect. On that structure, r²SCAN, the screened hybrid HSE06 and the GGA PBEsol give each one's binding energy as the difference of two total energies (ΔSCF), without and with a whole core hole. Its electron leaves the cell, the valence electrons relax, and the atoms and the other core electrons are held. The hole has no spin, and there is no spin–orbit coupling. Such an energy holds a constant of the PAW file, so only its shift is given, from a reference in the same supercell. Our own code aligns each cell with the perfect one by its far atoms' core levels, and takes out the potential of a charged defect's images, as Kumagai and Oba's point charges (Phys. Rev. B 89, 195205) in the crystal's calculated static permittivity. Bader charges are from critic2, with the smooth valence density summed in the whole density's basins, so they can differ from all-electron ones. The warm-ups start from neutral atoms' density, which in a charged cell draws a harmless warning from VASP's mixer (BRMIX).", "definitions": "A positive shift is to a higher binding energy. It's that between two peaks of one sample, with one Fermi level, in the limit of few defects. A defect that moves the Fermi level also moves all the peaks together, which isn't counted. A charged defect's own potential is counted, with no screening by free carriers or by a nearby defect of the other sign. The initial-state part is from the Kohn–Sham core level in the ground state, and the screening part is the rest, which is negative where the electrons screen the hole better than at the reference. The final state is the one that an SCF with a closed shell reached, and there are no satellites, widths or intensities. Few atoms lie beside a dilute defect, so a shift doesn't show that its peak could be seen. A small v is a vacancy.", "lab_check": "This method missed its lab check, whose mark was a mean miss of 25%. On 36 shifts of a host's atom with one or two known bonds changed, r²SCAN's mean miss was 0.63 eV, or 56% of the measured shifts' mean size (59% in HSE06 and 52% in PBEsol). Of the 34 that were measured at 0.3 eV or more, it gave 33 the right sign and 1 almost no shift, but it gave the smaller shift of Si–H in silicon the wrong sign. All are lines of O, C, Si, Ge or As, so no metal's line was checked, and none was measured at a lone defect in a bulk crystal. They are of the same bond at a surface, at an interface or in a film, where its strain, screening and charge differ. Our shift was too large in 13 of the 14 where our defect was charged (mostly O–H), and too small in 15 of the 22 where it was neutral. On 6 shifts between two forms of a guest, mostly in heavily doped or implanted samples, r²SCAN's mean miss was 2.55 eV (89%), with every sign right. Most of that miss is from two shifts in SiO₂ between forms of opposite charge, which it made about 2.5 times too large.", "known_error": "In our tests in r²SCAN, a cell about twice as large moved 35 shifts at 16 charged defects by a mean 0.02 eV (1.5% of their mean size) and at most 0.08, and 12 shifts at 6 neutral ones by a mean 0.04 eV (6%) and at most 0.15, at a deep defect in silicon. A cutoff of 600 eV with harder PAW files for the light elements moved 20 shifts by a mean 0.01 eV (0.7%). Like atoms' core levels in the perfect cells differ by up to 0.04 eV, and mostly by under 0.01, so a shift of under 0.1 eV means little. Searching 47 defects again, with three times the random moves, found a state that was over 0.1 eV lower at 5 of their 154 stable charges (3%), all in oxides.", "notes": ["In the search for starts, the same atoms had a lower state as another defect, so this one is metastable.", "Cr's own line isn't given, as this defect is the reference for Cr's other forms in this crystal."], "lines": [{"line": "O 1s", "atom": "O2", "which": "the O whose bonds the defect changes most, or one of several such, which is on or near a site of its own, 1.7 Å from the nearest part of the defect", "neighbours_in_r²SCAN": "1 Cr at 1.71 Å, 1 Ti at 2.21 Å and 4 Sr at 2.78 to 2.84 Å", "Bader_charge_in_r²SCAN_e": -1.03, "against": "the line of O on the same kind of site in the perfect crystal", "note": "With the hole the lowest empty level lies only 0.06 eV in r²SCAN and 0.06 eV in PBEsol above the highest filled one, at this k-point, and the far atoms feel only part of the charge that they do of a hole in the perfect crystal (59% in r²SCAN and 59% in PBEsol). So some charge may have fallen towards that hole, or another final state may lie close by, and this shift is less sure.", "shift_eV": {"r²SCAN": 0.95, "HSE06": 1.15, "PBEsol": 0.85}, "shift_from_the_mean_line_of_all_its_sites_eV": {"r²SCAN": 0.96, "HSE06": 1.16, "PBEsol": 0.86}, "agreement_between_methods": "The three methods agree on the sign. They span 0.30 eV, or 31% of their mean size.", "parts_in_r²SCAN_eV": {"initial_state": 1.66, "screening": -0.71}, "alignment_and_images_included_in_r²SCAN_eV": 0.01, "reference_sites_in_r²SCAN": [{"share": 0.67, "neighbours": "2 Ti at 1.96 Å and 4 Sr at 2.67 to 2.85 Å", "Bader_charge_e": -1.31, "shift_from_the_mean_eV": 0.0}, {"is_this_atom's": true, "share": 0.33, "neighbours": "2 Ti at 1.96 Å and 4 Sr at 2.76 Å", "Bader_charge_e": -1.31, "shift_from_the_mean_eV": 0.01}]}, {"line": "Ti 2p", "atom": "Ti17", "which": "of the Ti at and around the defect, the one with the largest initial-state shift, which is on or near a site of its own, 3.9 Å from the nearest part of the defect", "neighbours_in_r²SCAN": "6 O at 1.82 to 2.21 Å", "Bader_charge_in_r²SCAN_e": 2.27, "against": "the line of Ti in the perfect crystal", "shift_eV": {"r²SCAN": -0.06, "HSE06": -0.1, "PBEsol": -0.06}, "agreement_between_methods": "The three methods agree that it's within 0.1 eV of zero. They span 0.04 eV.", "parts_in_r²SCAN_eV": {"initial_state": -0.14, "screening": 0.08}, "alignment_and_images_included_in_r²SCAN_eV": 0.0, "reference_sites_in_r²SCAN": [{"neighbours": "6 O at 1.96 Å", "Bader_charge_e": 2.29}]}], "structure_in_r²SCAN": {"shape": "One Cr lies on a 6-fold site of Ti, with 6 O at 1.71 to 2.08 Å.", "largest_force_eV_per_Å": 0.03, "nearest_and_most_shifted_atoms": {"columns": "atom, x, y and z (Å from the defect's middle), Bader charge (e), and initial-state shift (eV; O 1s, Sr 3d and Ti 2p) from its own site in the perfect crystal, or for one of the defect's own atoms from its reference", "rows": ["Cr1 0.000 0.000 0.000 +2.17 –", "O2 -0.081 -0.029 -1.711 -1.03 +1.66", "O3 1.251 1.164 0.178 -1.03 +1.63", "O4 1.082 -1.393 0.137 -1.07 +1.13", "O5 -1.321 1.173 0.191 -1.08 +1.10", "O6 -1.500 -1.410 0.084 -1.24 +0.15", "O7 -0.089 -0.122 2.079 -1.25 +0.09", "Sr8 2.747 -0.080 -1.910 +1.64 +0.01", "Sr9 -0.079 2.762 -1.901 +1.64 +0.02", "Sr10 -2.851 -0.071 -1.864 +1.64 -0.01", "Sr11 -0.061 -2.860 -1.859 +1.64 +0.01", "Sr12 -0.069 2.709 2.077 +1.64 +0.03", "Sr13 2.700 -0.072 2.092 +1.64 +0.00", "Sr14 -2.791 -0.091 2.050 +1.64 -0.06", "Sr15 -0.080 -2.813 2.054 +1.64 -0.05", "Ti16 2.740 2.780 0.094 +2.27 -0.11", "Ti17 -0.059 -0.060 -3.919 +2.27 -0.14", "O18 -1.425 -1.481 -3.675 -1.28 +0.17", "O19 4.058 1.332 0.168 -1.28 +0.16", "O20 -2.816 2.682 2.071 -1.29 +0.15"]}, "primitive_cell_Å": ["-5.5178 0.0000 0.0000", "0.0000 -5.5178 0.0000", "2.7589 2.7589 3.9129"], "supercell_matrix": [[-2, 1, 0], [-1, -1, 1], [2, 1, 3]], "nearest_image_Å": 12.3}, "run_times": ["r²SCAN relaxation in VASP, with core levels and a triplet's single point (130 atoms): 1,993 s on 16 vCPUs (AMD EPYC).", "r²SCAN relaxation of the perfect cell in VASP, with core levels and Bader charges (130 atoms): 259 s on 16 vCPUs (AMD EPYC).", "r²SCAN single point in VASP, and its Bader charges in critic2, 2 runs (130 atoms): 336 to 464 s each on 16 vCPUs (AMD EPYC).", "r²SCAN single points without a core hole and with each, in VASP, from a semilocal warm-up, 3 runs (130 atoms): 551 to 3,221 s each on 16 vCPUs (AMD EPYC).", "HSE06 single point without a core hole, in VASP, from a semilocal warm-up, 2 runs (130 atoms): 1,361 to 7,525 s each on 16 vCPUs (AMD EPYC).", "HSE06 single point with a core hole, in VASP, from a semilocal warm-up, 5 runs (130 atoms): 908 to 10,449 s each on 16 vCPUs (AMD EPYC).", "PBEsol single points without a core hole and with each, in VASP, from a semilocal warm-up, 3 runs (130 atoms): 331 to 917 s each on 16 vCPUs (AMD EPYC, Intel Xeon).", "PBEsol single point without a core hole, in VASP, from a semilocal warm-up (130 atoms): 203 s on 16 vCPUs (AMD EPYC)."]}